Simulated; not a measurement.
{"material": "amorphous Ta₉₁Nb₉ oxide", "family": "optical oxide films and glasses", "design": {"base": "Ta", "second": "Nb", "second_percent": 9, "third": null, "third_percent": 0, "fourth": null, "fourth_percent": 0}, "nominal_atomic_percent": {"Nb": 2.57, "O": 71.43, "Ta": 26.0}, "method": "One cell of this glass, which learned potentials quenched from the melt and DFT then relaxed. One cell's values scatter about the glass's. Springs kept the hot anions from pairing. So fast a quench leaves more disorder than a real glass has, and the composition may really crystallise or unmix. VASP then calculated the cells in r²SCAN+rVV10 at one k-point, without spin. A cell counts as relaxed if no force is over 0.15 eV/Å. A learned potential proposes how the ions follow a strain or a field, and directions in which it slides are pinned. That can leave one cell's modulus a fifth too high. The moduli are Voigt's averages, an upper bound. Neighbours are counted within 1.32 times the cation's usual distance to its three nearest anions, and their means are over the cations. The mean bond length averages each kind of bond's median. The formation energy is from the elements' crystals and molecules, whose runs had their own cutoff and k-meshes, with no correction. The electrons' responses are plain r²SCAN's. The spectrum is of independent electrons on a finer mesh, with the empty bands raised by HSE06's shift. Tauc's line is fitted where α is 30,000 to 200,000 per cm, and no gap is given where it ends well below the cells' lowest transitions. The index is at 633 nm, from ε∞ in a finite field, with that spectrum's dispersion.", "check_against_measurements": {"summary": "Against measurements on dense films and bulk glasses of oxides and oxynitrides, this method's mean error, and its root-mean-square error in a change, were: density 1% low and 5% (45 cases); Young's modulus 18% low and 21% (29 cases); index 1% high and 3% (34 cases); dielectric constant κ 3% low and 37% (76 cases); Tauc gap 13% low and 23% (31 cases, and 1 with no value). Over amorphous materials of all sorts, they were 1% high and 2% for 50 bond lengths, and 1% high and 13% for 53 coordination numbers. No formation energy or thermal conductivity was compared.", "properties": {"density": {"bar": "met", "least_change_taken_as_resolved": "12%"}, "Young's modulus": {"bar": "missed, with an error in a change of 21% (23% among films), against a bar of 11% and 64% for predicting no change", "least_change_taken_as_resolved": "26%"}, "refractive index": {"bar": "missed, with an error in a change of 4.1% among films, against a bar of 3.5% and 19% for predicting no change", "least_change_taken_as_resolved": "7%"}, "dielectric constant κ": {"bar": "missed, with an error in a change of 37% (45% among films), against a bar of 15% and 90% for predicting no change", "least_change_taken_as_resolved": "57%"}, "Tauc gap": {"bar": "missed, with an error in a change of 23%, against a bar of 9% and 39% for predicting no change", "least_change_taken_as_resolved": "26%"}, "mean bond length": {"bar": "missed, with an error in a change of 2.7% among films, against a bar of 2% and 22% for predicting no change", "least_change_taken_as_resolved": "4%"}, "mean coordination number": {"bar": "missed, with an error in a change of 13% (15% among films), against a bar of 10% and 69% for predicting no change", "least_change_taken_as_resolved": "17%"}}}, "atoms_in_the_cell": {"Nb": 3, "O": 70, "Ta": 25}, "density_g_per_cm3": 6.924, "youngs_modulus_gpa": 90.845, "mean_coordination": 5.643, "mean_bond_length_angstrom": 1.959, "formation_energy_ev_per_atom": -2.989, "static_dielectric_constant": 17.899, "refractive_index": 2.083, "tauc_gap_ev": 4.519, "bulk_modulus_gpa": 70.895, "shear_modulus_gpa": 35.309, "electronic_dielectric_constant": 4.152, "hse06_gap_between_levels_at_gamma_ev": 4.369, "failures": [], "structure_from_the_learned_potential": {"cubic_cell_side_angstrom": 11.318, "positions_angstrom": {"Nb": [[6.883, 4.831, 1.025], [11.288, 10.656, 8.044], [10.786, 7.732, 5.43]], "O": [[8.904, 7.763, 8.453], [10.8, 9.435, 6.895], [9.919, 6.601, 6.585], [6.885, 10.727, 8.199], [6.273, 4.031, 5.825], [7.492, 5.506, 7.985], [1.162, 7.825, 10.611], [8.785, 10.408, 2.977], [5.298, 3.788, 1.309], [1.324, 7.714, 5.799], [11.002, 9.401, 4.233], [2.025, 3.399, 6.392], [5.462, 2.482, 3.799], [6.598, 9.816, 1.331], [1.383, 10.39, 2.396], [3.982, 7.683, 10.885], [9.764, 2.473, 10.317], [3.41, 9.343, 4.543], [2.576, 5.811, 9.216], [7.369, 8.147, 3.463], [10.831, 5.302, 10.662], [4.059, 9.452, 1.566], [2.372, 10.396, 11.053], [7.801, 1.602, 3.08], [3.178, 1.415, 0.76], [3.645, 3.622, 10.57], [7.798, 3.28, 0.75], [4.049, 8.278, 6.891], [0.987, 0.723, 7.277], [6.749, 8.161, 10.688], [4.337, 9.551, 9.173], [6.664, 8.733, 6.03], [7.893, 2.067, 5.827], [10.377, 6.638, 3.935], [3.079, 5.784, 6.344], [1.58, 9.585, 8.538], [7.042, 2.427, 8.223], [8.434, 0.447, 0.262], [3.734, 0.554, 3.041], [6.778, 4.779, 3.092], [10.702, 8.564, 1.452], [0.608, 4.413, 3.634], [8.878, 5.507, 1.626], [5.011, 10.765, 6.456], [10.714, 0.355, 1.485], [9.596, 0.591, 8.014], [8.937, 8.533, 5.509], [3.198, 0.987, 8.904], [8.153, 11.005, 5.846], [2.572, 6.556, 3.654], [5.762, 5.628, 10.884], [5.898, 6.871, 1.825], [3.171, 0.938, 5.536], [6.09, 10.688, 3.942], [2.885, 5.616, 0.885], [10.512, 3.561, 1.562], [10.675, 10.598, 9.959], [9.314, 7.476, 10.84], [3.003, 3.592, 2.692], [1.876, 3.199, 8.791], [4.263, 3.017, 7.462], [4.824, 5.117, 8.488], [5.761, 1.126, 1.347], [9.027, 3.937, 4.085], [7.563, 6.165, 5.324], [0.809, 1.5, 10.723], [8.12, 5.202, 10.572], [4.884, 6.883, 4.589], [0.371, 6.052, 1.71], [6.493, 7.723, 8.205]], "Ta": [[6.237, 4.046, 7.635], [5.522, 8.355, 0.765], [7.346, 2.967, 4.325], [4.443, 2.417, 2.245], [10.189, 4.934, 3.023], [5.519, 9.35, 7.703], [3.179, 7.472, 5.442], [7.803, 6.924, 9.704], [3.034, 4.581, 7.754], [7.696, 9.761, 4.539], [1.982, 5.229, 2.586], [6.494, 6.552, 3.836], [2.634, 8.98, 9.935], [11.022, 7.046, 0.155], [4.304, 10.914, 4.732], [2.595, 1.8, 7.084], [9.573, 4.027, 0.021], [2.912, 10.907, 1.557], [7.985, 7.33, 6.779], [10.74, 10.009, 2.539], [7.328, 0.248, 1.731], [2.525, 2.081, 10.216], [10.339, 0.764, 11.025], [3.859, 5.521, 10.613], [7.895, 0.804, 7.392]]}}, "structure_relaxed_by_dft": {"cubic_cell_side_angstrom": 11.241, "positions_angstrom": {"Nb": [[6.892, 4.769, 1.011], [0.073, 10.483, 8.018], [10.684, 7.66, 5.422]], "O": [[8.814, 7.658, 8.458], [10.717, 9.29, 6.896], [9.863, 6.522, 6.588], [6.863, 10.683, 8.156], [6.217, 4.015, 5.768], [7.386, 5.438, 7.956], [1.13, 7.777, 10.516], [8.675, 10.437, 2.886], [5.246, 3.828, 1.23], [1.324, 7.693, 5.706], [10.759, 9.361, 4.204], [1.939, 3.461, 6.337], [5.4, 2.467, 3.734], [6.464, 9.811, 1.419], [1.313, 10.456, 2.481], [3.957, 7.587, 10.803], [9.722, 2.463, 10.213], [3.411, 9.346, 4.535], [2.557, 5.802, 9.173], [7.398, 8.137, 3.478], [10.799, 5.258, 10.59], [3.94, 9.321, 1.559], [2.301, 10.299, 10.973], [7.738, 1.622, 2.986], [3.083, 1.394, 0.729], [3.595, 3.551, 10.477], [7.77, 3.197, 0.765], [3.997, 8.276, 6.899], [0.935, 0.708, 7.145], [6.708, 8.231, 10.627], [4.377, 9.546, 9.248], [6.643, 8.767, 6.073], [7.728, 1.957, 5.786], [10.251, 6.584, 3.917], [3.128, 5.8, 6.313], [1.702, 9.482, 8.381], [7.015, 2.396, 8.196], [8.254, 0.369, 0.01], [3.796, 0.524, 2.951], [6.756, 4.727, 3.079], [10.645, 8.521, 1.461], [0.655, 4.412, 3.678], [8.84, 5.432, 1.639], [4.852, 10.763, 6.522], [10.536, 0.295, 1.226], [9.571, 0.602, 8.3], [8.851, 8.428, 5.536], [3.182, 0.962, 8.738], [8.384, 10.908, 5.909], [2.633, 6.571, 3.606], [5.829, 5.71, 10.765], [5.899, 6.842, 1.829], [3.122, 1.062, 5.386], [6.132, 10.689, 4.104], [2.893, 5.558, 0.864], [10.509, 3.506, 1.594], [10.663, 10.221, 9.847], [9.18, 7.388, 10.862], [2.97, 3.552, 2.647], [1.822, 3.166, 8.707], [4.211, 3.026, 7.367], [4.775, 5.049, 8.511], [5.721, 1.192, 1.224], [8.988, 3.861, 4.127], [7.534, 6.11, 5.311], [0.748, 1.29, 10.379], [8.101, 5.104, 10.503], [4.921, 6.932, 4.594], [0.372, 6.017, 1.721], [6.386, 7.643, 8.195]], "Ta": [[6.157, 3.968, 7.584], [5.466, 8.317, 0.771], [7.278, 2.939, 4.295], [4.401, 2.403, 2.162], [10.151, 4.863, 3.056], [5.455, 9.314, 7.69], [3.18, 7.486, 5.378], [7.675, 6.851, 9.709], [2.976, 4.578, 7.693], [7.76, 9.752, 4.55], [1.998, 5.226, 2.566], [6.505, 6.534, 3.806], [2.652, 8.874, 9.873], [10.929, 7.001, 0.168], [4.305, 10.926, 4.74], [2.502, 1.815, 6.981], [9.572, 3.963, 0.04], [2.839, 10.822, 1.548], [7.883, 7.26, 6.795], [10.63, 10.001, 2.494], [7.293, 0.302, 1.606], [2.464, 1.992, 10.086], [10.144, 0.613, 10.67], [3.896, 5.438, 10.514], [7.933, 0.785, 7.42]]}}, "run_times": ["melt and quench on the learned potential PET-MAD-S 1.6 (with VASP's single points, to correct its pressure), 6 runs (98 atoms): 4,353 to 9,616 s each on 4 vCPUs (AMD EPYC, Intel Xeon).", "r²SCAN+rVV10 relaxation in VASP, 6 runs (98 atoms): 650 to 2,480 s each on 16 vCPUs (AMD EPYC, Intel Xeon).", "r²SCAN response to a field in VASP, 4 runs (98 atoms): 1,392 to 2,881 s each on 16 vCPUs (AMD EPYC, Intel Xeon).", "r²SCAN+rVV10 force constants in VASP, 4 runs (98 atoms): 490 to 1,054 s each on 16 vCPUs (AMD EPYC, Intel Xeon).", "r²SCAN+rVV10 elastic constants in VASP, 5 runs (98 atoms): 832 to 1,708 s each on 16 vCPUs (AMD EPYC, Intel Xeon).", "HSE06 levels in VASP, 4 runs (98 atoms): 247 to 355 s each on 16 vCPUs (AMD EPYC, Intel Xeon).", "r²SCAN optical spectrum in VASP, 4 runs (98 atoms): 523 to 988 s each on 16 vCPUs (AMD EPYC, Intel Xeon).", "r²SCAN+rVV10 elastic constants in VASP, with no result: 1,549 s on 16 vCPUs (AMD EPYC)."]}